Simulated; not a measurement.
{"formula": "Cs2Sn(NH2)6", "space_group": "P-3", "property": "point defect", "of": {"defect": "N vacancy"}, "method": {"name": "HSE06 supercell at one k-point, with the atoms held where r²SCAN+rVV10 left them after a search in PBEsol, and corrected for its size", "program": "VASP 6.6.1, with our DFT code for the band gap and the permittivities, and pydefect 0.10.1 for the correction", "known_error": "Seven anion vacancies' levels were 0.5 eV from measured ones on average."}, "notes": ["Charges from +3 to −1 were calculated, in a supercell of 126 atoms whose images lie 11.9 Å apart. There, at one mean-value k-point, away from Γ, VASP relaxed 13 defect structures with PBEsol, and then, with r²SCAN+rVV10, the best at each charge that the defect held. A relaxation stops, often at its first step in the second functional, once it is predicted to gain under 4 meV more in the first or 8 meV in the second, and that gain is counted. One that runs out of steps may have up to 50 meV left. The size correction (after Kumagai and Oba) uses a static permittivity of 5.7 to 6.5 by axis.", "Only the nearest neighbours are listed, so longer bonds may be left out.", "The remaining notes are on the crystal's structure and ground state.", "The gap in r²SCAN+rVV10 is typically 20 to 30% too narrow, by our tests."], "caution": "Some of these results are doubtful; see the notes after them.", "values": {"host_band_gap_eV": 4.25, "stable_charges": [1, 0, -1], "transition_levels": [{"charges": "+1/0", "above_valence_band_eV": 3.29, "below_conduction_band_eV": 0.95}, {"charges": "0/-1", "above_valence_band_eV": 3.39, "below_conduction_band_eV": 0.85}]}, "structure": {"cell": {"a": 6.869, "c": 5.554}, "sites": [["Cs", "2d", "1/3", "2/3", 0.2402], ["Sn", "1a", 0, 0, 0], ["N", "6g", 0.1071, 0.3028, 0.7824], ["H", "6g", 0.0682, 0.2584, 0.6064], ["H", "6g", 0.1269, 0.7226, 0.7853]], "relaxed_in": "r²SCAN+rVV10", "starting_structure": "a calculated one from the Materials Project"}, "ground_state": {"method": "r²SCAN+rVV10", "program": "our DFT code", "energy_above_hull_meV_per_atom": 0, "magnetic_order": "none"}, "notes_on_the_results": {"notes": ["VASP then ran HSE06 on three of the defect's structures and on the perfect cell, with the atoms held. Those are the states that were stable in r²SCAN or might become so, and the hybrid hasn't tested any other charge. The valence-band top is the perfect cell's highest level, moved by r²SCAN's step from its k-point to the true top, and the gap of 4.2 eV is HSE06's by our DFT code. These values leave out spin–orbit coupling, which narrows the ground state's gap by 0.03 eV.", "As the Fermi level rises through the gap, the defect's charge goes from +1 to 0, then −1. (+1/0) lies 3.29 eV above the valence-band top and 0.95 eV below the conduction-band bottom. (0/−1) lies 3.39 eV above the valence-band top and 0.85 eV below the conduction-band bottom.", "Counting from the valence-band top, the study from r²SCAN+rVV10's energies, in the same gap, has (+1/0) at 3.10 eV; (0/−1) at 3.34 eV.", "At a charge of +1, its 2 nearest H (at first 1.02 Å away) move by up to 0.5 Å inwards. At a charge of 0, with one unpaired electron and 58% of the atoms' spin on one Sn and one N, one H atom nearby moves 1.3 Å, into the empty site, and then has 1 H at 0.76 Å, while one other H atom moves 0.8 Å away from the site. At a charge of −1, one H atom nearby moves 1.4 Å, and then has 1 H at 0.77 Å, while one other H atom moves 1.1 Å.", "The charge 0 is stable by only 0.05 eV, which is within this method's error, so it may not be stable at all. HSE06 often makes so wide a gap too narrow, by a few tenths of an eV or, in the widest, by over 2 eV, so levels may lie further from one edge or both than is given, and one just inside the true gap may be missed."]}, "run_times": {"this_property": ["Our DFT code, r²SCAN single point (21 atoms, 4×4×4 k-mesh): 10 s on 4 vCPUs (AMD EPYC).", "Our DFT code, r²SCAN single point (21 atoms, 180 k-points): 7 s on 16 vCPUs (AMD EPYC).", "Our DFT code, r²SCAN single point with band energies (21 atoms, 4×4×4 k-mesh, bands at 62 k-points): 8 s on 16 vCPUs (AMD EPYC).", "Our DFT code, r²SCAN single point with band energies (21 atoms, 4×4×4 k-mesh, bands at 3 k-points): 8 s on 4 vCPUs (AMD EPYC).", "Our DFT code, HSE06 single point (21 atoms, 36 k-points): 24 s on 16 vCPUs (AMD EPYC).", "Our DFT code, r²SCAN single point with band energies (21 atoms, 96 k-points, bands at 4 k-points): 12 s on 4 vCPUs (Intel Xeon).", "Our DFT code, r²SCAN DFPT Γ-point phonons, permittivity and Born charges with their ground state (21 atoms, 4×4×4 k-mesh, further k-points of its own for the field's response): 22 s on 16 vCPUs (AMD EPYC).", "pydefect, finite-size charge corrections, 15 runs: 2 to 4 s each on 4 vCPUs, summing to 36 s.", "Its runs, timed or not, include those on the perfect crystal, and the semilocal search for the defect's structures."]}}